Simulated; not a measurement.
{"formula": "Ti2N2S", "space_group": "P-3m1", "property": "band gap", "method": {"name": "HSE06, without phonons or spin–orbit coupling, but for the values that name the coupling", "program": "dft", "known_error": "In our tests on 27 semiconductors to which it gave under 1 eV, HSE06 missed the measured gap by 0.2 eV on average."}, "notes": ["The change that spin–orbit coupling makes to the gap is from HSE06 made self-consistent with it."], "caution": "The crystal's structure or ground state is in some doubt; see the notes after the results.", "structure": {"cell": {"a": 3.38, "c": 6.117}, "sites": [["Ti", "2d", "1/3", "2/3", 0.3016], ["N", "2d", "1/3", "2/3", 0.6344], ["S", "1a", 0, 0, 0]], "relaxed_in": "r²SCAN", "starting_structure": "a calculated one from the Alexandria database"}, "values": {"band_gap_eV": 0.3, "gap_type": "indirect", "valence_top_at": "Γ", "conduction_bottom_at": "K", "least_direct_gap_eV": 1.38, "least_direct_gap_at": "Γ", "band_gap_with_spin_orbit_eV": 0.29, "least_direct_gap_with_spin_orbit_eV": 1.38}, "ground_state": {"method": "r²SCAN", "program": "dft", "energy_above_hull_meV_per_atom": 54, "band_gap_eV": 0.0, "magnetic_order": "none"}, "notes_on_the_results": {"notes": ["The remaining notes are on the crystal's structure and ground state.", "Another structure of this formula, one built by analogy with a form of Zr₂N₂S, in space group P6_3/mmc, lies 20 meV per atom below the crystal.", "The ground state's bands, in r²SCAN, touch or overlap only slightly, and that functional can close a real gap."]}, "run_times": {"this_property": ["HSE06 single point, 2 runs (5 atoms, 288 k-points): 8 to 9 s each on 16 vCPUs (AMD EPYC).", "r²SCAN+SOC single point with band energies (5 atoms, 576 k-points, with a search for the band edges over many further k-points): 6 s on 16 vCPUs (AMD EPYC).", "HSE06+SOC single point (5 atoms, 288 k-points): 35 s on 16 vCPUs (AMD EPYC).", "Together these used 15 vCPU-minutes."]}}